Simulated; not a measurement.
{"formula": "Mg2SeS", "space_group": "P3m1", "property": "point defect", "of": {"defect": "N on S's site"}, "method": {"name": "r²SCAN supercell at one k-point, searched from several starting structures in PBEsol, corrected for its size, and set against HSE06's band edges", "program": "VASP 6.6.1, with our DFT code for the band edges and the permittivity, and pydefect 0.10.1 for the correction", "known_error": "Twenty-four acceptors' levels were 0.26 eV from measured ones on average, and mostly too deep; formation energies were 0.5 eV off for Schottky and Frenkel pairs, nearly all in halides, and a like calculation of neutral oxygen vacancies was 0.8 eV off."}, "notes": ["Charges from +3 to −1 were calculated, in a supercell of 48 atoms whose images lie 10.6 Å apart. There, at one mean-value k-point, away from Γ, VASP relaxed 17 defect structures with PBEsol, and then, with r²SCAN, the best at each charge that the defect held. A relaxation stops, often at its first step in the second functional, once it is predicted to gain under 4 meV more in the first or 8 meV in the second, and that gain is counted. One that runs out of steps may have up to 50 meV left. The size correction (after Kumagai and Oba) uses a static permittivity of 6.4 to 7.0 by axis.", "Only the nearest neighbours are listed, so longer bonds may be left out.", "The remaining notes are on the crystal's structure and ground state.", "The gap in r²SCAN is typically 20 to 30% too narrow, by our tests."], "caution": "Some of these results are doubtful; see the notes after them.", "values": {"stable_charges": null, "transition_levels": null, "formation_energy_with_fermi_level_at_valence_band_top_eV": null, "formation_energy_with_fermi_level_in_mid_gap_eV": null}, "structure": {"cell": {"a": 4.123, "c": 6.64}, "sites": [["Mg", "1a", 0, 0, 0], ["Mg", "1b", "1/3", "2/3", 0.4769], ["Se", "1a", 0, 0, 0.6111], ["S", "1b", "1/3", "2/3", 0.1073]], "relaxed_in": "r²SCAN", "starting_structure": "a calculated one from the Open Quantum Materials Database"}, "ground_state": {"method": "r²SCAN", "program": "our DFT code", "energy_above_hull_meV_per_atom": 21, "magnetic_order": "none"}, "notes_on_the_results": {"notes": ["The band edges are HSE06's, by our DFT code, 3.9 eV apart. Aligned by the mean electrostatic potential, HSE06's valence-band top lies 0.37 eV below r²SCAN's, and its conduction-band bottom 0.04 eV below r²SCAN's, whose gap is 3.52 eV with the supercell's settings. Unless it is said below, a deep level stays put while those edges move, so its depth changes by that edge's shift.", "The defect's levels aren't settled, since at a charge of +3 the whole cell rearranged. Started from the same rearrangement, the perfect supercell gains nothing that matters in PBEsol, so the rearrangement is the defect's own, and reaches too far for this cell.", "The study goes on without counting those runs of the defect, so none of the numbers below is settled. That leaves no calculated state at a charge of +3, though one there may be stable. It may lie far lower, so any formation energy below may be far too high, and any charge beyond those that were calculated is a guess. As the Fermi level rises through the gap, the defect's charge goes from +2 to +1, then 0, then −1. (+2/+1) lies 0.34 eV above the valence-band top and 3.52 eV below the conduction-band bottom. (+1/0) lies 0.40 eV above the valence-band top and 3.45 eV below the conduction-band bottom. (0/−1) lies 0.89 eV above the valence-band top and 2.97 eV below the conduction-band bottom. A missing state could only deepen the acceptor level.", "At a charge of −1, it has 4 Mg at 2.02 to 2.05 Å, where S had 4 Mg at 2.45 to 2.48 Å. At a charge of 0, with one unpaired electron and 74% of the atoms' spin on one N, it has 4 Mg at 2.16 Å, where S had 4 Mg at 2.45 to 2.48 Å. At a charge of +1, it has 1 S at 1.83 Å and 3 Mg at 2.07 to 2.10 Å, where S had 4 Mg at 2.45 to 2.48 Å (of which 1 Mg is now 4.57 Å away), and lies 1.2 Å off the site, and one S atom has moved 1.3 Å towards the defect's site. At a charge of +2, with one unpaired electron and 85% of the atoms' spin on one N and one S, it has 1 S at 1.69 Å and 3 Mg at 2.20 Å, where S had 4 Mg at 2.45 to 2.48 Å (of which 1 Mg is now 4.75 Å away), and lies 1.3 Å off the site, and one S atom has moved 1.5 Å towards the defect's site.", "Formation energy, not settled: 1.46 eV with the Fermi level in mid-gap (1.76 eV at the valence-band top and −0.47 eV at the conduction-band bottom), under the conditions of growth that favour the defect most, with chemical potentials, counted from the elements at 0 K, of −1.03 eV for N and −2.50 eV for S, in equilibrium with N₂ gas at 1000 K and 1 bar, solid MgS from the Materials Project and solid Mg₃N₂ from the Materials Project. Where the energy is below zero, the defect would form until it had moved the Fermi level. These energies put the crystal 21 meV per atom above its competing phases of other formulas, which is within the functional's error, so it is taken as level with them, which narrows the chemical potentials' range or fixes them.", "At a charge of 0 the defect can capture an electron from the conduction-band bottom, which frees 2.97 eV. Its luminescence isn't settled, since its levels aren't, so these numbers are only for information. The atoms then move, by 2.3 amu^½ Å in mass-weighted distance, and give 0.63 eV to phonons, so the emission peaks at 2.34 eV. Of that relaxation, 0.19 eV is the correction for the cell's size, mostly for the ions' polarisation beyond it. The motion and its forces are only those within the cell. By the forces that set off that motion, the phonons' mean energy is 41 meV, and so the Huang–Rhys factor is 15. That makes the band 0.38 eV wide at half its height in the cold, and 0.47 eV at 300 K. The two states' parabolas cross 2.2 eV up, which is the classical barrier to capture without light. Any error in HSE06's gap passes into these energies.", "At a charge of +3 at least one starting structure didn't settle, or rearranged the whole cell, and is left out.", "These further numbers aren't settled. A state at a charge of +3 isn't counted, since the whole cell rearranged. If it is counted, then by r²SCAN's own states, at +3, +2, +1, 0 and −1, the uncounted state at a charge of +3 misses being stable by 0.10 eV."]}, "run_times": {"this_property": ["Our DFT code, r²SCAN single point (4 atoms, 144 k-points): 3 s on 4 vCPUs (AMD EPYC).", "Our DFT code, HSE06 single point with band energies (4 atoms, 75 k-points, bands at 1 k-point): 10 s on 16 vCPUs (AMD EPYC).", "Our DFT code, r²SCAN single point with band energies (4 atoms, 240 k-points, bands at 4 k-points): 6 s on 4 vCPUs (AMD EPYC).", "Our DFT code, r²SCAN DFPT Γ-point phonons, permittivity and Born charges with their ground state (4 atoms, 144 k-points, further k-points of its own for the field's response): 18 s on 4 vCPUs (AMD EPYC).", "pydefect, finite-size charge corrections, 20 runs: 2 to 3 s each on 4 vCPUs (AMD EPYC), summing to 41 s.", "Its runs, timed or not, include those on the perfect crystal, and any on an element, but not those behind its hull of competing phases."]}}